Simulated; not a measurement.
{"formula": "ScPtAlSi", "space_group": "Cmc2_1", "property": "Bader charges", "method": {"name": "r²SCAN, with Bader's analysis of the density", "program": "our DFT code", "known_error": "In our tests on over 100 crystals, our DFT code's and VASP's mean charges of an element differed by 0.01 e in the median, and by about 0.3 e at most, in perchlorates, where our DFT code's match a calculation with all the electrons."}, "notes": ["A Bader charge is not an oxidation state: in a salt it's usually smaller, and in an alloy it also counts how the atoms share the space.", "Our own script averages the atoms' charges, and gives any maximum of the density on a bond between two like atoms of a non-metal or metalloid to those atoms.", "Electrons between the atoms, as in an electride, count as an atom's unless the density has a maximum there.", "The values leave out spin–orbit coupling."], "values": {"mean_charges_e": {"Sc": 1.56, "Pt": -2.78, "Al": 1.71, "Si": -0.5}, "mean_basin_volumes_Å3": {"Sc": 11.1, "Pt": 27.8, "Al": 7.6, "Si": 18.6}}, "structure": {"cell": {"a": 4.168, "b": 9.676, "c": 6.453}, "sites": [["Sc", "4a", 0, 0.0778, 0], ["Pt", "4a", 0, 0.2074, 0.4951], ["Al", "4a", 0, 0.3746, 0.1937], ["Si", "4a", 0, 0.3673, 0.7932]], "relaxed_in": "r²SCAN", "starting_structure": "a calculated one from the Open Quantum Materials Database"}, "ground_state": {"method": "r²SCAN", "program": "our DFT code", "energy_above_hull_meV_per_atom": 89, "magnetic_order": "none"}, "run_times": {"this_property": ["Our DFT code, r²SCAN single point with Bader charges (8 atoms, 750 k-points): 49 s on 4 vCPUs (Intel Xeon)."]}}